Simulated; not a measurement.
{"formula": "Y8AuAs3Te4", "space_group": "R-3m", "property": "electric field gradients and quadrupole couplings", "method": {"name": "r²SCAN+rVV10", "program": "dft", "known_error": "These runs use the DFT code's usual PAW data, as the ground state did."}, "notes": ["The gradients are for atoms at rest. Vzz is the tensor's principal value of largest size. A coupling is the size of eQVzz/h, for the isotope's tabulated quadrupole moment Q (Stone, IAEA, INDC(NDS)-0833, 2021). A site's number counts its element's sites in the structure's order.", "Spin–orbit coupling is left out, which can move the gradients at and beside Au and Te. In our tests it moved some heavy elements' by next to nothing, and Bi's in Bi₂Se₃ by over half.", "The gradients are those of the magnetic state, whose order, uneven filling of the orbitals or slight distortion can give a site a gradient or an asymmetry that the structure's symmetry forbids. Where it makes a site's atoms differ, the largest is given. An NQR line leaves out the hyperfine field of that order, which would split it."], "caution": "Some of these results are doubtful; see the notes after them.", "values": {"sites": {"Y1": {"Vzz_1e21_V_per_m2": 0.63, "asymmetry": 0.0}, "Y2": {"Vzz_1e21_V_per_m2": -1.23, "asymmetry": 0.08}, "Au": {"Vzz_1e21_V_per_m2": 5.18, "asymmetry": 0.0, "Vzz_axis": "along c", "isotope": "197Au", "quadrupole_coupling_size_MHz": 68.6, "highest_NQR_line_MHz": 34.3}, "As": {"Vzz_1e21_V_per_m2": -1.29, "asymmetry": 0.23, "isotope": "75As", "quadrupole_coupling_size_MHz": 9.71, "highest_NQR_line_MHz": 4.9}, "Te1": {"Vzz_1e21_V_per_m2": 2.61, "asymmetry": 0.0}, "Te2": {"Vzz_1e21_V_per_m2": 2.97, "asymmetry": 0.2}}}, "structure": {"cell": {"a": 8.431, "c": 21.009}, "sites": [["Y", "6c", 0, 0, 0.2608], ["Y", "18h", 0.1669, 0.8331, 0.5929], ["Au", "3a", 0, 0, 0], ["As", "9e", 0.5, 0, 0], ["Te", "3b", 0, 0, 0.5], ["Te", "9d", 0.5, 0, 0.5]], "relaxed_in": "r²SCAN+rVV10", "starting_structure": "a calculated one from the Alexandria database"}, "ground_state": {"method": "r²SCAN+rVV10", "program": "dft", "energy_above_hull_meV_per_atom": 38, "magnetic_order": "ferromagnetic", "kind_of_order_is_decided_in_this_method": false}, "notes_on_the_results": {"notes": ["At Au, a coarser mesh of k-points changes the gradient by 7%.", "By Löwdin's projections in the DFT code, Au's d orbitals hold 9.53 electrons, and dxy + dx²−y² − (dxz + dyz)/2 − dz² is −0.02, with z along the axis of Vzz. These counts move charge from anions to cations, so they compare only between sites with like neighbours, and to about 0.03 electron. A positive imbalance makes Vzz more positive, but uneven p orbitals, which aren't counted, often outweigh it.", "The gradient at Au is less sure than the known error says. Those of linear gold(I) were 11 to 38% too small, and those of square-planar gold(III) up to 1.9 mm/s off, most of all where the measured one is near zero.", "At Y1, Y2, As, Te1 and Te2, a coarser mesh of k-points may change the gradient by up to a quarter, or by 0.04 × 10²¹ V/m² where it is small.", "The remaining notes are on the crystal's structure and ground state.", "The magnetic order is undecided, since a rougher run with opposed spins, which are slight within the atomic spheres, ended near or below parallel spins and wasn't followed up. DFT often gives a metal weak moments that the real one lacks, so this one's may not be real."]}, "run_times": {"this_property": ["r²SCAN+rVV10 single point with electric field gradients (16 atoms, 432 k-points, spin-polarised): 2.0 min on 16 vCPUs (Intel Xeon).", "r²SCAN+rVV10 single point with electric field gradients on a coarser k-mesh as a check (16 atoms, 6×6×6 k-mesh, spin-polarised): 7.9 min on 4 vCPUs (Intel Xeon).", "r²SCAN+rVV10 single point (16 atoms, 8×8×8 k-mesh, spin-polarised): 1.9 min on 16 vCPUs (Intel Xeon).", "Together these used 94 vCPU-minutes."]}}